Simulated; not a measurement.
{"formula": "KTlO2", "space_group": "R-3m", "property": "point defect", "of": {"defect": "Fe on Tl's site"}, "method": {"name": "r²SCAN supercell at one k-point, searched from several starting structures in PBEsol, corrected for its size, and set against HSE06's band edges", "program": "VASP 6.6.1, with our DFT code for the band edges and the permittivity, and pydefect 0.10.1 for the correction", "known_error": "Twenty-nine levels of Ti to Cu, nearly all in tetrahedral semiconductors, were 0.2 eV from measured ones on average, but both in gaps of over 3.5 eV were 0.8 too high; formation energies were 0.5 eV off for Schottky and Frenkel pairs, nearly all in halides, and a like calculation of neutral oxygen vacancies was 0.8 eV off."}, "notes": ["Charges from +3 to −3 were calculated, in a supercell of 64 atoms whose images lie 10.0 Å apart. There, at one mean-value k-point, away from Γ, VASP relaxed 34 defect structures with PBEsol, and then, with r²SCAN, the best at each charge that the defect held. A relaxation stops, often at its first step in the second functional, once it is predicted to gain under 4 meV more in the first or 8 meV in the second, and that gain is counted. One that runs out of steps may have up to 50 meV left. The size correction (after Kumagai and Oba) uses a static permittivity of 7.9 to 15.1 by axis.", "The band edges are HSE06's, by our DFT code, 2.1 eV apart. Aligned by the mean electrostatic potential, HSE06's valence-band top lies 0.64 eV below r²SCAN's, and its conduction-band bottom 0.15 eV above r²SCAN's, whose gap is 1.29 eV with the supercell's settings. These values leave out spin–orbit coupling, which narrows the ground state's gap by 0.05 eV. Unless it is said below, a deep level stays put while those edges move, so its depth changes by that edge's shift.", "Only the nearest neighbours are listed, so longer bonds may be left out.", "The remaining notes are on the crystal's structure and ground state.", "The gap in r²SCAN is typically 20 to 30% too narrow, by our tests."], "caution": "Some of these results are doubtful; see the notes after them.", "structure": {"cell": {"a": 3.449, "c": 18.302}, "sites": [["K", "3a", 0, 0, 0], ["Tl", "3b", 0, 0, 0.5], ["O", "6c", 0, 0, 0.232]], "relaxed_in": "r²SCAN", "starting_structure": "a calculated one from the Materials Project"}, "values": {"stable_charges": null, "transition_levels": null, "formation_energy_with_fermi_level_at_valence_band_top_eV": null, "formation_energy_with_fermi_level_in_mid_gap_eV": null}, "ground_state": {"method": "r²SCAN", "program": "our DFT code", "energy_above_hull_meV_per_atom": 0, "magnetic_order": "none"}, "notes_on_the_results": {"notes": ["The defect's levels aren't settled, since at a charge of +2 a run didn't finish or didn't settle.", "The study goes on without counting those runs of the defect, so none of the numbers below is settled. As the Fermi level rises through the gap, the defect's charge goes from +3 to +2, then +1, then 0. (+3/+2) lies 0.07 eV above the valence-band top and 2.01 eV below the conduction-band bottom. (+2/+1) lies 1.18 eV above the valence-band top and 0.90 eV below the conduction-band bottom. (+1/0) lies 1.43 eV above the valence-band top and 0.64 eV below the conduction-band bottom.", "At a charge of 0, with five unpaired electrons and 85% of the atoms' spin on one Fe, it has 6 O at 2.07 to 2.14 Å, where Tl had 6 O at 2.32 Å. At a charge of +1, with four unpaired electrons and 87% of the atoms' spin on one Fe, it has 6 O at 1.83 to 2.11 Å, where Tl had 6 O at 2.32 Å. At a charge of +2, with three unpaired electrons and 85% of the atoms' spin on one Fe, it has 6 O at 1.89 to 1.93 Å, where Tl had 6 O at 2.32 Å. At a charge of +3, with four unpaired electrons and 66% of the atoms' spin on one Fe, it has 6 O at 1.88 Å, where Tl had 6 O at 2.32 Å.", "Formation energy, not settled: 0.83 eV with the Fermi level in mid-gap (−1.32 eV at the valence-band top and 1.37 eV at the conduction-band bottom), under the conditions of growth that favour the defect most, with chemical potentials, counted from the elements at 0 K, of −2.95 eV for Fe and −0.45 eV for Tl, in equilibrium with solid KFeO₂ from the Materials Project. Where the energy is below zero, the defect would form until it had moved the Fermi level.", "At a charge of +1 the defect can capture a hole from the valence-band top, which frees 1.18 eV. Its luminescence isn't settled, since its levels aren't, so these numbers are only for information. The atoms then move, by 2.4 amu^½ Å in mass-weighted distance, and give 0.78 eV to phonons, so the emission peaks at 0.40 eV. Of that relaxation, 0.27 eV is the correction for the cell's size, mostly for the ions' polarisation beyond it. The motion and its forces are only those within the cell. By the forces that set off that motion, the phonons' mean energy is 40 meV, and so the Huang–Rhys factor is 20. That makes the band 0.41 eV wide at half its height in the cold, and 0.52 eV at 300 K. The two states' parabolas cross 0.05 eV up, which is the classical barrier to capture without light. Any error in HSE06's gap passes into these energies.", "At a charge of +2 at least one starting structure didn't settle, or rearranged the whole cell, and is left out. Where Fe has a partly filled d or f shell, its levels are less sure, since r²SCAN misplaces such a shell. That near the valence-band top, and at so high a charge, (+3/+2) may not lie in the gap at all, given the error of the correction for the cell's size."]}, "run_times": {"this_property": ["Our DFT code, r²SCAN single point (4 atoms, 196 k-points): 5 s on 4 vCPUs (AMD EPYC).", "Our DFT code, HSE06 single point (4 atoms, 256 k-points): 10 s on 16 vCPUs (AMD EPYC).", "Our DFT code, r²SCAN single point with band energies (4 atoms, 432 k-points, bands at 4 k-points): 5 s on 4 vCPUs (AMD EPYC).", "Our DFT code, r²SCAN DFPT Γ-point phonons, permittivity and Born charges with their ground state (4 atoms, 432 k-points, further k-points of its own for the field's response): 13 s on 16 vCPUs (AMD EPYC).", "pydefect, finite-size charge corrections, 36 runs: 2 s each on 4 vCPUs (Intel Xeon), summing to 72 s.", "Its runs, timed or not, include those on the perfect crystal, and any on an element, but not those behind its hull of competing phases."]}}